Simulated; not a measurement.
{"formula": "BiO2", "space_group": "Pmc2_1", "property": "electric field gradients and quadrupole couplings", "method": {"name": "r²SCAN", "program": "dft", "known_error": "In our tests on 74 crystals, 83 quadrupole couplings of various elements lay typically 10% from the measured ones, and within 25% four times in five, though small ones can be far off."}, "notes": ["The gradients are for atoms at rest. Vzz is the tensor's principal value of largest size. A coupling is the size of eQVzz/h, for the isotope's tabulated quadrupole moment Q (Stone, IAEA, INDC(NDS)-0833, 2021, and for Bi arXiv:2503.19488). A site's number counts its element's sites in the structure's order. The gradients are calculated with harder PAW data than usual, which can change the gradients at elements other than Bi by about a tenth.", "Spin–orbit coupling is left out, which can move the gradients at and beside Bi. In our tests it moved some heavy elements' by next to nothing, and Bi's in Bi₂Se₃ by over half."], "caution": "Some of these results are doubtful; see the notes after them.", "values": {"sites": {"Bi1": {"Vzz_1e21_V_per_m2": 29.9, "asymmetry": 0.66, "Vzz_axis": "along c", "isotope": "209Bi", "quadrupole_coupling_size_MHz": 305, "highest_NQR_line_MHz": 48.9}, "Bi2": {"Vzz_1e21_V_per_m2": 31.9, "asymmetry": 0.61, "Vzz_axis": "at 80° to its shortest bond (to O)", "isotope": "209Bi", "quadrupole_coupling_size_MHz": 326, "highest_NQR_line_MHz": 52.7}, "Bi3": {"Vzz_1e21_V_per_m2": -28.1, "asymmetry": 0.78, "Vzz_axis": "at 16° to its shortest bond (to O)", "isotope": "209Bi", "quadrupole_coupling_size_MHz": 286, "highest_NQR_line_MHz": 45.3}, "Bi4": {"Vzz_1e21_V_per_m2": -30.2, "asymmetry": 0.58, "Vzz_axis": "at 14° to its shortest bond (to O)", "isotope": "209Bi", "quadrupole_coupling_size_MHz": 308, "highest_NQR_line_MHz": 49.8}, "O1": {"Vzz_1e21_V_per_m2": 12.5, "asymmetry": 0.36, "isotope": "17O", "quadrupole_coupling_size_MHz": 7.71, "highest_NQR_line_MHz": 2.26}, "O2": {"Vzz_1e21_V_per_m2": 9.4, "asymmetry": 0.43, "isotope": "17O", "quadrupole_coupling_size_MHz": 5.82, "highest_NQR_line_MHz": 1.69}, "O3": {"Vzz_1e21_V_per_m2": 10.2, "asymmetry": 0.42, "isotope": "17O", "quadrupole_coupling_size_MHz": 6.33, "highest_NQR_line_MHz": 1.84}, "O4": {"Vzz_1e21_V_per_m2": 13.8, "asymmetry": 0.43, "isotope": "17O", "quadrupole_coupling_size_MHz": 8.54, "highest_NQR_line_MHz": 2.48}, "O5": {"Vzz_1e21_V_per_m2": 13.0, "asymmetry": 0.93, "isotope": "17O", "quadrupole_coupling_size_MHz": 8.04, "highest_NQR_line_MHz": 2.15}, "O6": {"Vzz_1e21_V_per_m2": -7.54, "asymmetry": 0.26, "isotope": "17O", "quadrupole_coupling_size_MHz": 4.67, "highest_NQR_line_MHz": 1.38}, "O7": {"Vzz_1e21_V_per_m2": -9.01, "asymmetry": 0.31, "isotope": "17O", "quadrupole_coupling_size_MHz": 5.58, "highest_NQR_line_MHz": 1.64}, "O8": {"Vzz_1e21_V_per_m2": -12.1, "asymmetry": 0.99, "isotope": "17O", "quadrupole_coupling_size_MHz": 7.51, "highest_NQR_line_MHz": 1.99}}}, "structure": {"cell": {"a": 3.414, "b": 11.507, "c": 10.721}, "sites": [["Bi", "2a", 0, 0.1808, 0], ["Bi", "2a", 0, 0.3056, 0.482], ["Bi", "2b", 0.5, 0.0927, 0.6481], ["Bi", "2b", 0.5, 0.399, 0.1584], ["O", "2a", 0, -0.0089, 0.5462], ["O", "2a", 0, 0.2233, 0.657], ["O", "2a", 0, 0.3622, 1.0217], ["O", "2a", 0, 0.3518, 0.2986], ["O", "2b", 0.5, 0.1675, 0.8791], ["O", "2b", 0.5, 0.2076, 0.1286], ["O", "2b", 0.5, 0.1848, 0.4635], ["O", "2b", 0.5, 0.4125, 0.5274]], "relaxed_in": "r²SCAN", "starting_structure": "a calculated one from the Materials Project"}, "ground_state": {"method": "r²SCAN", "program": "dft", "energy_above_hull_meV_per_atom": 136, "magnetic_order": "none"}, "notes_on_the_results": {"notes": ["By Löwdin's projections, Bi1's p orbital along the axis of Vzz holds 0.54 electrons, and the two across it 0.56 each on average; Bi2's p orbital along the axis of Vzz holds 0.54 electrons, and the two across it 0.56 each on average; Bi4's p orbital along the axis of Vzz holds 0.60 electrons, and the two across it 0.51 each on average. These counts move charge from anions to cations, so they compare only between sites with like neighbours, and to about 0.03 electron. In our tests an imbalance of under 0.2 electron followed the gradient poorly.", "Where the asymmetry is near 1, Vzz's sign and axis say little.", "The remaining notes are on the crystal's structure and ground state.", "The crystal's relaxation moved far from the starting structure.", "The crystal lies 136 meV per atom above another structure of this formula, a measured one (COD 9009765) in space group C2/c.", "At its size, the gap in r²SCAN is typically 20 to 40% too narrow, by our tests, and can be under half the real one."]}, "run_times": {"this_property": ["r²SCAN single point with electric field gradients (24 atoms, 108 k-points, 800 eV cutoff): 44 s on 16 vCPUs (AMD EPYC).", "r²SCAN single point (24 atoms, 108 k-points): 21 s on 16 vCPUs (AMD EPYC).", "Together these used 17 vCPU-minutes."]}}